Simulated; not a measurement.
{"material": "amorphous Al₂SiO₅", "defect": "interstitial F", "method": "These results are calculated by density functional theory, in the hybrid HSE06 unless a key names another functional. The film is modelled by 6 periodic cells, with no surface, which were chosen from 8 for a low energy, a wide gap and few dangling bonds. First the learned potential PET-MAD-S 1.6 quenched them from the melt at about 70 K/ps, with springs to keep hot anions from pairing. r²SCAN then aged each by keeping whichever of over 100 local disturbances lowered it, and r²SCAN+rVV10 relaxed it to zero stress. Plain r²SCAN then relaxed its atoms once more. Each site is a random hollow of a cell. The film only relaxes about the defect, and isn't melted or annealed with it, so an impurity that was there during growth may be bonded otherwise. The search can move the defect by a bond or more, and to another place at each charge. Our plane-wave PAW DFT code relaxed each charge at fixed volume and spin, first in r²SCAN (500 eV) from distorted starts and from the neighbouring charges' structures, and then in HSE06 (450 eV) from the best of those, at the k-point (¼, ¼, ¼), with Γ too for the band edges. Spin–orbit coupling and zero-point motion are left out. Charged cells have Kumagai and Oba's correction, and vertical levels that of Gake et al., both in our own code, with the film's dielectric constants from perturbation theory in r²SCAN, at Γ in one to three of its cells.", "known_error": "In our tests, mostly on vacancies, H and main-group guests in oxides and nitrides, a site's thermodynamic level in HSE06 moved by 0.05 eV in VASP at the same structures (root mean square), by 0.2 in a cell four times as large, and by 0.2 with 60% more starts, which moved a mean of six sites by 0.1. Most hardly moved, and a few by 1 eV or more. Those starts moved HSE06's vertical levels by 0.4 eV, and formation energies in both HSE06 and r²SCAN by 0.2, apart from two sites in Si₃N₄. Where we compared them, HSE06's gaps of such cells lay from about 1.5 eV under measured ones (SiO₂ and AlN) to about 1 over (Nb₂O₅), so whether a level near an edge is in a real film's gap isn't settled.", "check_against_measurements": "In HSE06, eleven vertical levels in amorphous oxides were 0.9 eV from measured absorption, photoemission and detrapping energies (root mean square), which misses our bar of 0.6, though an absorption also has the attraction that these leave out. The error in a change was 1.2 eV, against 2.1 for predicting none. HSE06's thermodynamic levels in two silicate glasses failed against redox potentials in melts: under 80% of pairs were in order, and changes were worse than predicting none. A melt compensates each charge and these cells don't, and the errors follow the defect's charge, by about 1 eV for each unit.", "warnings": ["Some of these results are doubtful; see the notes after them."], "definitions": "A level is the Fermi level at which two relaxed charges are equal in energy, whatever barrier lies between them. A vertical level keeps the atoms of its first charge, and has no attraction between electron and hole. Each method's edges are its own highest filled and lowest empty levels of the same cell with nothing added. They can be tail states, and they and the film's own traps can lie on the miscoordinated atoms that a fast quench leaves. U is the level at which a charge gains an electron less that at which it loses one. It is given only at sites where every carrier is on or beside the defect, so its mean needn't be the difference of the mean levels. A carrier counts as spread if under about half of it lies in a sphere of 15 atoms' volume. So small a cell can't hold a shallow, hydrogen-like state. A state with no unpaired electron is spin-restricted. Each method has its own state of each charge, which is the lowest that it found, except that one with a spread carrier has to be 0.7 eV lower to count, and one with a carrier trapped elsewhere 0.5 eV. Charges that weren't tried can be lower, as the film itself can trap further carriers. A bond is any contact within 0.45 Å of the covalent radii's sum that no third atom bridges at over 80°. Formation energies have the Fermi level at the method's own valence edge, and exchange atoms with F₂ molecules. They leave out what the glass itself gained, where undoing the defect shows a gain. An atom's spin or share is that in its Voronoi cell.", "charges_tried": ["0", "−1"], "site": "4 of 6", "place_angstrom": [7.47, 0.15, 7.03], "the_host_cells_atoms_by_number_of_bonds_in_r2scan": {"Al": {"4": 18, "5": 10}, "O": {"2": 32, "3": 38}, "Si": {"4": 14}}, "structure_before_relaxing_made_from_the_r2scan_host": {"lattice_angstrom": [[10.926, -0.213, -0.21], [-0.213, 11.129, -0.059], [-0.21, -0.06, 11.373]], "positions_angstrom": {"Al1": [10.0, 1.47, 10.23], "Al2": [3.69, 10.87, 7.32], "Al3": [9.95, 1.62, 2.02], "Al4": [9.82, 5.96, 1.42], "Al5": [5.88, 5.99, 9.34], "Al6": [1.77, 3.12, 2.97], "Al7": [2.98, 7.51, 5.76], "Al8": [1.18, 3.18, 8.48], "Al9": [6.6, 6.09, 1.2], "Al10": [0.77, 9.32, 4.86], "Al11": [3.62, 2.87, 5.67], "Al12": [2.98, 0.71, 4.6], "Al13": [1.22, 1.07, 0.78], "Al14": [10.4, 7.32, 9.22], "Al15": [5.35, 3.77, 0.96], "Al16": [4.93, 5.33, 3.99], "Al17": [-0.33, 4.64, 10.4], "Al18": [6.81, 1.08, 1.18], "Al19": [8.68, 5.69, 7.91], "Al20": [7.74, 8.17, 2.34], "Al21": [1.74, 6.27, 3.67], "Al22": [2.37, 0.58, 9.77], "Al23": [8.44, 3.48, 0.31], "Al24": [7.26, 8.4, 8.08], "Al25": [7.61, 3.24, 8.7], "Al26": [5.52, 8.25, 11.41], "Al27": [3.51, 3.66, 9.93], "Al28": [5.66, 2.2, 3.63], "O29": [5.34, 9.38, 4.23], "O30": [8.39, 2.62, 10.13], "O31": [2.82, 9.08, 6.75], "O32": [9.15, 1.38, 6.06], "O33": [2.52, 2.31, 9.28], "O34": [1.54, 7.72, 4.74], "O35": [0.38, 2.98, 6.96], "O36": [2.25, 2.08, 1.72], "O37": [2.45, 2.41, 4.42], "O38": [8.39, 6.2, 6.28], "O39": [10.24, 5.56, 8.85], "O40": [7.21, 1.9, 4.26], "O41": [5.42, 5.12, 2.27], "O42": [2.62, 6.77, 0.73], "O43": [5.22, 10.34, 6.67], "O44": [9.47, 3.7, 5.05], "O45": [3.12, 6.6, 7.2], "O46": [8.81, 3.63, 7.47], "O47": [6.91, 8.36, 6.22], "O48": [1.99, 10.75, 8.23], "O49": [2.98, 0.13, 0.08], "O50": [5.92, 7.44, 8.49], "O51": [1.88, 10.49, 4.3], "O52": [1.28, 4.69, 0.01], "O53": [6.09, 6.08, 5.01], "O54": [2.08, 4.69, 8.91], "O55": [3.59, 1.15, 6.25], "O56": [0.25, 9.55, 6.5], "O57": [8.29, 6.78, 1.36], "O58": [5.67, 6.51, 10.99], "O59": [0.54, 6.9, 2.2], "O60": [9.47, 4.91, 2.76], "O61": [1.68, 9.13, 0.89], "O62": [0.85, 8.37, 8.78], "O63": [3.99, 8.98, 11.11], "O64": [0.04, 0.26, 2.01], "O65": [6.2, 10.88, 2.12], "O66": [6.89, 9.19, 10.92], "O67": [9.0, 0.02, 10.45], "O68": [-0.01, 2.99, 3.23], "O69": [3.73, 9.89, 2.17], "O70": [4.34, 0.44, 9.05], "O71": [3.47, 6.31, 4.38], "O72": [5.65, 2.29, 1.85], "O73": [9.34, 0.54, 3.49], "O74": [4.63, 0.71, 3.82], "O75": [8.29, 2.04, 1.42], "O76": [6.45, 0.58, 10.73], "O77": [9.64, 4.75, 0.12], "O78": [10.66, 2.08, 0.48], "O79": [7.29, 4.99, 8.88], "O80": [7.94, 7.64, 3.97], "O81": [6.95, 4.37, 0.49], "O82": [-0.22, 7.35, 11.19], "O83": [8.76, 7.52, 8.55], "O84": [-0.18, 3.1, 9.56], "O85": [0.68, 0.74, 10.4], "O86": [4.88, 2.62, 10.56], "O87": [8.56, 9.61, 1.85], "O88": [3.31, 4.0, 6.83], "O89": [7.45, 10.6, 5.13], "O90": [3.81, 4.4, 0.23], "O91": [4.84, 3.52, 4.49], "O92": [6.32, 2.11, 8.43], "O93": [10.36, 9.16, 3.6], "O94": [4.47, 4.92, 8.95], "O95": [2.35, 4.79, 2.47], "O96": [0.8, 5.05, 4.48], "O97": [7.27, 10.08, 8.53], "O98": [6.11, 7.85, 1.74], "Si99": [10.36, 4.15, 3.81], "Si100": [7.41, 10.44, 10.08], "Si101": [6.18, 9.73, 5.6], "Si102": [4.96, 10.42, 3.03], "Si103": [5.49, 1.43, 9.61], "Si104": [7.39, 6.96, 5.29], "Si105": [1.37, 9.35, 7.61], "Si106": [8.31, 0.87, 4.78], "Si107": [9.75, 2.86, 6.38], "Si108": [3.23, 5.19, 7.86], "Si109": [9.76, 10.24, 2.66], "Si110": [2.5, 5.15, 0.87], "Si111": [3.16, 9.81, 0.66], "Si112": [1.21, 7.61, 0.85], "F113": [7.47, 0.15, 7.03]}}, "gap_in_hse06_ev": 5.76, "gap_in_r2scan_ev": 4.61, "levels": [{"charges": "0/−1", "above_valence_edge_in_hse06_ev": 0.99, "below_conduction_edge_in_hse06_ev": 4.77, "above_valence_edge_in_r2scan_ev": 0.28, "notes_on_hse06": ["Here a carrier lies mainly on the film's atoms beyond the defect's first neighbours at charge 0, in a trap that the film has anyway or that the defect made."]}], "states_in_hse06": [{"charge": "0", "unpaired_electrons": 1, "carriers": "some trapped elsewhere in the film", "lowest_of_the_charges_tried_at_fermi_levels": "below 0.99 eV", "formation_energy_in_hse06_ev": -1.26, "formation_energy_in_r2scan_ev": -1.55, "bonds_of_the_added_F": "Al at 1.78, Al at 1.92 Å", "atoms_with_most_spin": [{"atom": "O36", "spin": 0.8, "from_the_added_atom_angstrom": 5.3, "bonds": "Al at 1.83, Al at 1.87 Å"}, {"atom": "O78", "spin": 0.17, "from_the_added_atom_angstrom": 7.4, "bonds": "Al at 1.77, Al at 1.81, Al at 1.90 Å"}], "other_minima": [{"uncorrected_energy_over_this_in_hse06_ev": 0.21, "unpaired_electrons": 1}, {"uncorrected_energy_over_this_in_hse06_ev": 0.28, "unpaired_electrons": 1}], "unpaired_electrons_tried_in_either_method": [1], "starts": {"HSE06": 3, "r²SCAN": 25}, "largest_force_ev_per_angstrom": 0.039, "relaxed_positions_of_atoms_that_moved_over_0.15_angstrom": {"Al6": [1.72, 3.33, 3.23], "Al11": [3.82, 2.72, 5.67], "Al13": [1.2, 0.89, 0.77], "Al16": [4.88, 5.44, 3.89], "Al28": [5.64, 2.28, 3.81], "O32": [9.15, 1.49, 5.94], "O34": [1.38, 7.59, 4.84], "O36": [1.97, 2.23, 1.74], "O40": [7.34, 1.98, 3.98], "O44": [9.55, 3.91, 5.13], "O45": [3.2, 6.45, 7.08], "O48": [2.04, 10.6, 8.36], "O49": [2.94, 0.19, 0.23], "O55": [3.36, 0.98, 6.32], "O60": [9.59, 5.06, 2.8], "O71": [3.44, 6.47, 4.25], "O88": [3.31, 3.81, 6.84], "O89": [7.33, 10.75, 5.17], "O91": [4.63, 3.71, 4.23], "O96": [0.99, 4.83, 4.31], "F113": [5.5, 2.14, 5.72]}}, {"charge": "−1", "unpaired_electrons": 0, "lowest_of_the_charges_tried_at_fermi_levels": "above 0.99 eV", "formation_energy_in_hse06_ev": -0.28, "formation_energy_in_r2scan_ev": -1.27, "correction_included_in_hse06_ev": 0.17, "bonds_of_the_added_F": "Al at 1.81, Al at 1.83 Å", "other_minima": [{"uncorrected_energy_over_this_in_hse06_ev": 0.43, "unpaired_electrons": 0}], "unpaired_electrons_tried_in_either_method": [0], "starts": {"HSE06": 2, "r²SCAN": 14}, "largest_force_ev_per_angstrom": 0.044, "relaxed_positions_of_atoms_that_moved_over_0.15_angstrom": {"Al6": [1.86, 3.17, 3.1], "Al11": [3.63, 2.74, 5.82], "Al12": [2.88, 0.62, 4.68], "Al15": [5.38, 3.83, 1.15], "Al16": [4.82, 5.5, 3.93], "Al18": [7.03, 1.41, 2.2], "Al26": [5.64, 8.31, 11.32], "Al27": [3.69, 3.52, 10.05], "Al28": [5.46, 2.35, 4.02], "O31": [2.72, 8.96, 6.85], "O32": [9.04, 1.47, 6.02], "O34": [1.35, 7.63, 4.89], "O39": [10.11, 5.5, 8.92], "O40": [7.21, 1.82, 4.0], "O41": [5.42, 5.3, 2.25], "O43": [5.11, 10.25, 6.74], "O45": [3.31, 6.4, 7.01], "O48": [1.98, 10.62, 8.39], "O51": [1.89, 10.33, 4.31], "O54": [1.77, 4.9, 8.75], "O55": [3.29, 0.97, 6.37], "O60": [9.66, 5.04, 2.78], "O66": [7.05, 9.09, 10.69], "O67": [9.09, -0.01, 10.27], "O71": [3.42, 6.57, 4.25], "O72": [5.65, 2.49, 2.21], "O75": [8.42, 2.18, 1.53], "O76": [6.53, 0.41, 10.45], "O86": [4.99, 2.5, 10.66], "O88": [3.08, 3.74, 7.06], "O89": [7.33, 10.66, 5.2], "O91": [4.49, 3.8, 4.39], "O94": [4.32, 4.89, 9.02], "O96": [0.95, 4.96, 4.47], "O97": [7.38, 10.05, 8.36], "O98": [6.2, 7.93, 1.65], "Si100": [7.47, 10.45, 9.92], "Si108": [3.1, 5.12, 7.88], "F113": [5.39, 2.22, 5.83]}}], "notes_on_the_results": {"warnings": ["HSE06 often shares a hole between two O in silica, as at five of our six sites of Al there, where spin resonance finds it on one."]}}